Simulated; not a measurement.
{"formula": "La2Ni2Ge2C", "space_group": "C2/m", "property": "relaxed structure and formation energy", "method": {"name": "r²SCAN", "program": "dft", "known_error": "On alloys and other crystals with few anions or none in our tests, it missed measured formation enthalpies by 0.05 eV per atom and volumes by 1.5% on average. Its competing phases and elements may have used any of our builds. Put on one zero, their energies agreed within 0.13 meV per atom in nine of ten, but about one magnetic run in fifty ended in another state."}, "notes": ["A learned potential took the relaxation's first steps, and DFT finished it. No distortion of lower symmetry was looked for, except any that an order of spins or orbitals brings, so the crystal may be unstable against one.", "The hull is built from a list of measured and predicted phases of these elements, in the same method. Most of those were relaxed by a learned potential and then loosely by DFT, which in a few left the potential's cell as it was.", "In our tests the cohesive energies of 22 transition metals missed by 0.4 eV per atom on average, and a compound carries its elements' errors in proportion.", "The states at the Fermi level are averaged over about 0.1 eV.", "Our list of phases has no other structure of this formula, so none was compared."], "structure": {"cell": {"a": 11.22, "b": 4.132, "c": 7.122, "beta": 127.67}, "sites": [["La", "4i", 0.4431, 0, 0.1871], ["Ni", "4i", 0.1861, 0, 0.2696], ["Ge", "4i", 0.184, 0, 0.6094], ["C", "2a", 0, 0, 0]], "relaxed_in": "r²SCAN", "before_relaxation": {"source": "a calculated one from the Alexandria database", "space_group": "C2/m", "cell": {"a": 11.035, "b": 4.172, "c": 7.17, "beta": 127.97}, "sites": [["La", "4i", 0.4404, 0, 0.1791], ["Ni", "4i", 0.1897, 0, 0.2796], ["Ge", "4i", 0.1729, 0, 0.6074], ["C", "2a", 0, 0, 0]]}}, "values": {"formation_energy_eV_per_atom": -0.598, "energy_above_hull_meV_per_atom": 62, "cohesive_energy_eV_per_atom": 5.25, "band_gap_eV": 0.0, "states_at_fermi_level_per_eV_per_atom": 0.61, "unenhanced_sommerfeld_coefficient_mJ_per_K2_per_mol_of_atoms": 1.45, "density_g_per_cm3": 7.02, "volume_Å3_per_atom": 18.67, "magnetic_order": "none", "dimensions_of_bonding": 3, "is_polar": false, "nearest_neighbours_Å": {"Ni–C": 1.77, "Ni–Ge": 2.37, "La–C": 2.74}, "neighbours": {"La": "2 C at 2.74 Å (98° apart), 6 Ni at 3.18 to 3.55 Å, 6 Ge at 3.27 to 3.49 Å and 4 La (1 at 3.59, 1 at 3.81 and 2 at 4.00 Å)", "Ni": "1 C at 1.77 Å, 3 Ge (2 at 2.37 and 1 at 2.43 Å) and 5 La (2 at 3.18, 1 at 3.28 and 2 at 3.34 Å)", "Ge": "3 Ni (2 at 2.37 and 1 at 2.43 Å), 6 La at 3.27 to 3.49 Å and 3 Ge (1 at 3.41 and 2 at 3.42 Å)", "C": "2 Ni at 1.77 Å (180° apart) and 4 La at 2.74 Å [CNi₂La₄ octahedron, angles 82 to 98°]"}, "shortest_distances_of_other_pairs_Å": {"Ni–Ni": 3.37}, "lowest_mixture_of_other_formulas": [{"formula": "La3Ni4Ge4", "space_group": "Immm", "share_of_atoms": 0.393, "formation_energy_eV_per_atom": -0.739, "structure_is_by_analogy": true}, {"formula": "La3Ni2Ge4", "space_group": "C2/m", "share_of_atoms": 0.321, "formation_energy_eV_per_atom": -0.847, "structure_is_from": "Alexandria"}, {"formula": "LaNiC2", "space_group": "Amm2", "share_of_atoms": 0.286, "formation_energy_eV_per_atom": -0.342, "structure_is_from": "the Materials Project"}], "energy_above_that_mixture_meV_per_atom": 62}, "notes_on_the_results": {"notes": ["The formation energy is relative to double hcp La, ferromagnetic fcc Ni, diamond Ge and graphite.", "No lower state came from starting with parallel or opposed spins."]}, "run_times": {"relaxation_and_ground_state": ["The learned potential PET-OMat, first guess at the structure, which DFT may not use (7 atoms): 9 s on 4 vCPUs (Intel Xeon).", "r²SCAN single point, 8 runs (7 atoms): from 18 s (240 k-points, light settings) to 44 s (240 k-points, spin-polarised, light settings) on 4 vCPUs (Intel Xeon), summing to 4.1 min.", "r²SCAN single point, 4 runs (14 atoms, spin-polarised, light settings): from 6 s (120 k-points) to 10 s (144 k-points) on 16 vCPUs (AMD EPYC), summing to 31 s.", "r²SCAN relaxation (7 atoms, 288 k-points, 7 steps): 12 s on 16 vCPUs (AMD EPYC).", "r²SCAN single point with band energies (7 atoms, 360 k-points, bands at 477 k-points): 16 s on 16 vCPUs (Intel Xeon).", "Together these used 33 vCPU-minutes."]}}